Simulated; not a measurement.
{"formula": "Ag2HgGeSe2S2", "space_group": "Fmm2", "property": "surface energy and band edges", "of": {"face": "(0 1 0)", "termination": "half a plane of Ag, with Se at 0.20 Å beneath it as cut"}, "method": {"name": "r²SCAN+rVV10 on a slab, with HSE06 for the band edges that are marked so", "program": "dft", "known_error": "In our tests on ten faces, ionisation energies were on average 0.4 eV off in HSE06 and 0.8 in r²SCAN, and up to 1.1 and 1.7 too low (MgO), and seven faces' affinities 0.3 and 0.4 eV off on average, and up to 0.9 and 1.2; the surface energy is untested."}, "notes": ["The cut leaves half of one plane on each side, and a face that ends in a whole plane can have very different values.", "The cut breaks 4.2 Ag–S (2.50 Å), 4.2 Ag–Se (2.64 Å) and 4.2 Hg–Se (2.65 Å) bonds per nm², for the two new faces together.", "The slab is bare and stoichiometric. A learned potential (PET-OMat) chose its cut and starting positions, from which r²SCAN+rVV10 relaxed it, with its middle held. A reconstruction may have been missed.", "The values leave out spin–orbit coupling.", "The remaining notes are on the crystal's structure and ground state.", "r²SCAN+rVV10 puts Cu's and Ag's filled d levels too high, so such a compound's gap is typically 0.6 to 1.1 eV too narrow, and can close."], "caution": "Some of these results are doubtful; see the notes after them.", "structure": {"cell": {"a": 8.003, "b": 8.258, "c": 11.81}, "sites": [["Ag", "8b", 0.25, 0.25, 0], ["Hg", "4a", 0, 0, 0.2383], ["Ge", "4a", 0, 0, 0.7311], ["Se", "8c", 0, 0.2259, 0.855], ["S", "8d", 0.2241, 0, 0.6176]], "relaxed_in": "r²SCAN+rVV10", "starting_structure": "a calculated one from the Open Quantum Materials Database", "slab": {"atoms": 80, "thickness_A": 20.6, "surface_cell": {"a": 8.0, "b": 11.81, "gamma": 90.0}}}, "values": {"surface_energy_J_per_m2": 0.48, "ionisation_energy_eV": 6.05, "electron_affinity_eV": 5.85, "ionisation_energy_hse06_eV": 6.45, "electron_affinity_hse06_eV": 5.63, "gap_at_face_eV": 0.2, "tensile_surface_stress_averaged_over_directions_N_per_m": 0.4, "outer_atoms_move_out_from_slab_middle_A": {"Ag": -0.91}}, "ground_state": {"method": "r²SCAN+rVV10", "program": "dft", "energy_above_hull_meV_per_atom": 28, "magnetic_order": "none"}, "notes_on_the_results": {"notes": ["Relaxing moves Ag atoms by up to 1.2 Å, so the values are of a face that has rearranged, and may no longer end as it was cut."]}, "run_times": {"this_property": ["The learned potential PET-OMat, first guess at the structure, which DFT may not use (8 atoms): 9 s on 4 vCPUs (AMD EPYC).", "The learned potential PET-OMat, screening and relaxations of candidate slabs, 4 runs (at most 128 atoms): from 59 s (1 face) to 5.9 min (13 faces) on 16 vCPUs (AMD EPYC), summing to 10 min.", "r²SCAN+rVV10 single point, 24 runs: from 16 s (48 atoms, 4 k-points, cell with vacuum) to 6.8 min (96 atoms, 28 k-points, cell with vacuum) on 16 vCPUs, summing to 42 min.", "r²SCAN+rVV10 single point, 3 runs: from 16 s (8 atoms, 150 k-points) to 51 s (16 atoms, 88 k-points) on 4 vCPUs (AMD EPYC), summing to 1.7 min.", "r²SCAN+rVV10 relaxation in a fixed cell, 5 runs (cell with vacuum): from 56 s (32 atoms, 12 k-points, 7 steps) to 3.2 min (80 atoms, 6 k-points, 7 steps) on 16 vCPUs (AMD EPYC), summing to 10 min.", "r²SCAN+rVV10 single point with band energies, 2 runs (cell with vacuum): 2.0 min (48 atoms, 16 k-points, bands at 16 k-points) and 4.0 min (80 atoms, 12 k-points, bands at 14 k-points) on 16 vCPUs (AMD EPYC).", "r²SCAN+rVV10 single point with band energies, 2 runs (8 atoms, bands at 1 k-point): 12 s (5×5×5 k-mesh) and 14 s (75 k-points) on 4 vCPUs (AMD EPYC).", "HSE06 single point with band energies, 2 runs (8 atoms, 75 k-points): 28 s (bands at 1 k-point) and 46 s (bands at 4 k-points) on 16 vCPUs (AMD EPYC).", "HSE06 single point (8 atoms, 75 k-points): 56 s on 16 vCPUs (Intel Xeon).", "HSE06 single point (48 atoms, 4 k-points, cell with vacuum): 23 min on 32 vCPUs (AMD EPYC).", "Together these used 31 vCPU-hours.", "These runs were for 6 cuts of its faces together."]}}